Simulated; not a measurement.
{"formula": "Ca5CuIn4", "space_group": "P4/mmm", "property": "relaxed structure and formation energy", "method": {"name": "r²SCAN", "program": "dft", "known_error": "On alloys and other crystals with few anions or none in our tests, it missed measured formation enthalpies by 0.05 eV per atom and volumes by 1.5% on average. Its competing phases and elements may have used any of our builds. Put on one zero, their energies agreed within 0.13 meV per atom in nine of ten, but about one magnetic run in fifty ended in another state."}, "notes": ["A learned potential took the relaxation's first steps, and DFT finished it. No distortion of lower symmetry was looked for, except any that an order of spins or orbitals brings, so the crystal may be unstable against one.", "The hull is built from a list of measured and predicted phases of these elements, in the same method. Most of those were relaxed by a learned potential and then loosely by DFT, which in a few left the potential's cell as it was.", "In our tests the cohesive energies of 22 transition metals missed by 0.4 eV per atom on average, and a compound carries its elements' errors in proportion.", "The states at the Fermi level are averaged over about 0.1 eV.", "A label such as Ca1 counts that element's sites, in the structure's order.", "The formation energy is relative to fcc Ca, fcc Cu and tetragonal In.", "Our list of phases has no other structure of this formula, so none was compared."], "structure": {"cell": {"a": 3.766, "c": 19.118}, "sites": [["Ca", "1a", 0, 0, 0], ["Ca", "2g", 0, 0, 0.2052], ["Ca", "2g", 0, 0, 0.4113], ["Cu", "1d", 0.5, 0.5, 0.5], ["In", "2h", 0.5, 0.5, 0.1035], ["In", "2h", 0.5, 0.5, 0.3075]], "relaxed_in": "r²SCAN", "before_relaxation": {"source": "a calculated one from the Alexandria database", "space_group": "P4/mmm", "cell": {"a": 3.826, "c": 18.965}, "sites": [["Ca", "1a", 0, 0, 0], ["Ca", "2g", 0, 0, 0.2049], ["Ca", "2g", 0, 0, 0.41], ["Cu", "1d", 0.5, 0.5, 0.5], ["In", "2h", 0.5, 0.5, 0.1037], ["In", "2h", 0.5, 0.5, 0.3061]]}}, "values": {"formation_energy_eV_per_atom": -0.447, "energy_above_hull_meV_per_atom": 54, "cohesive_energy_eV_per_atom": 2.84, "band_gap_eV": 0.0, "states_at_fermi_level_per_eV_per_atom": 0.48, "unenhanced_sommerfeld_coefficient_mJ_per_K2_per_mol_of_atoms": 1.13, "density_g_per_cm3": 4.43, "volume_Å3_per_atom": 27.11, "magnetic_order": "none", "dimensions_of_bonding": 3, "is_polar": false, "nearest_neighbours_Å": {"Ca–Cu": 3.16, "Ca–In": 3.3}, "neighbours": {"Ca1": "8 In at 3.32 Å and 4 Ca at 3.77 Å", "Ca2": "8 In at 3.30 Å and 4 Ca at 3.77 Å", "Ca3": "4 Cu at 3.16 Å, 4 In at 3.32 Å and 5 Ca (1 at 3.39 and 4 at 3.77 Å)", "Cu": "8 Ca at 3.16 Å [cube]", "In1": "8 Ca (4 at 3.30 and 4 at 3.32 Å)", "In2": "8 Ca (4 at 3.30 and 4 at 3.32 Å)"}, "shortest_distances_of_other_pairs_Å": {"Cu–In": 3.68, "Cu–Cu": 3.77, "In–In": 3.77}, "lowest_mixture_of_other_formulas": [{"formula": "CaIn", "space_group": "I4/mmm", "share_of_atoms": 0.64, "formation_energy_eV_per_atom": -0.586, "structure_is_from": "the Materials Project"}, {"formula": "Ca2In", "space_group": "Pnma", "share_of_atoms": 0.24, "formation_energy_eV_per_atom": -0.468, "structure_is_from": "the Materials Project"}, {"formula": "CaCu5", "space_group": "P6/mmm", "share_of_atoms": 0.12, "formation_energy_eV_per_atom": -0.115, "structure_is_from": "the Materials Project"}], "energy_above_that_mixture_meV_per_atom": 54}, "notes_on_the_results": {"notes": ["No moments survive from a start with parallel spins."]}, "run_times": {"relaxation_and_ground_state": ["The learned potential PET-MAD, first guess at the structure, which DFT may not use (10 atoms): 8 s on 4 vCPUs (AMD EPYC).", "r²SCAN single point, 4 runs (10 atoms): from 14 s (128 k-points, light settings) to 21 s (507 k-points) on 4 vCPUs (AMD EPYC), summing to 71 s.", "r²SCAN relaxation, 2 runs (10 atoms): 16 s (144 k-points, 6 steps) and 32 s (507 k-points, 5 steps) on 16 vCPUs (AMD EPYC).", "r²SCAN single point with band energies (10 atoms, 162 k-points, bands at 100 k-points): 12 s on 16 vCPUs (AMD EPYC).", "Together these used 21 vCPU-minutes."]}}